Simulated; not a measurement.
{"formula": "Rh2Te2IBr", "space_group": "Cm", "property": "one free layer's structure and bands, and the energy to peel it off the crystal", "method": {"name": "r²SCAN+rVV10, with HSE06 for the gap that is marked so", "program": "dft", "known_error": "In our tests its exfoliation energies lay within the wide scatter of measurements for three crystals and 35% under the one measurement for a fourth, the gaps of 11 monolayers were on average a fifth narrower than tunnelling spectra give on a substrate (which itself narrows them), and the ionisation energies of three dichalcogenides were within 0.15 eV of the usual values on a substrate, so that with the narrow gaps their affinities came out 0.4 to 0.6 eV too large, while wide-gap BN's ionisation energy was 1.5 eV too small. Those tests were all without HSE06."}, "notes": ["A layer's two faces differ, and the crystal's layers all point one way, so the free layer's energy includes that of the field across it, which the crystal lacks.", "X lies along the layer's a, and Y along its b.", "Here k is in the reciprocal vectors of the layer's cell.", "The layer is polar, so its ionisation energies and affinities are for its lower face and then its upper one, by the heights in its structure.", "The layer's other figures leave out spin–orbit coupling.", "The shortest contact between the crystal's layers is I–Br.", "The layer was relaxed with about 14 Å of vacuum between its images, keeping its symmetry, and wasn't tested for distortions or unstable vibrations. Its cell is converged to about 0.3% by its stress, with any steps made between relaxations in fixed cells.", "The space group and the ground state are the bulk crystal's, as are the sizes of the errors in the later notes, though their warnings about the method hold for the layer too.", "The remaining notes are on the crystal's structure and ground state.", "With spin–orbit coupling a gap in r²SCAN+rVV10 is usually too narrow, so it needn't be nearer the real one than the gap without."], "caution": "Some of these results are doubtful; see the notes after them.", "values": {"exfoliation_energy_meV_per_Å2": 18.1, "exfoliation_energy_meV_per_atom": 79, "exfoliation_energy_from_a_better_stacking_meV_per_Å2": 18.4, "layer_band_gap_eV": 1.29, "layer_gap_is_direct": null, "layer_least_direct_gap_eV": 1.34, "layer_least_direct_gap_at": "a point near k = (0.03, 0.5)", "layer_band_gap_hse06_eV": 1.91, "layer_band_gap_with_spin_orbit_eV": 1.13, "layer_ionisation_energy_eV": [5.71, 5.41], "layer_electron_affinity_eV": [4.42, 4.12], "layer_step_in_vacuum_level_eV": 0.3, "layer_magnetic_order": "none", "layer_thickness_between_outermost_nuclei_Å": 3.06, "layer_strain_when_freed_percent": {"least": -0.9, "greatest": -0.5}, "layer_spacing_in_the_crystal_Å": 6.09, "shortest_contact_between_layers_Å": 3.78}, "structure": {"free_layer": {"layer_group_in_its_standard_setting": "pm11", "cell": {"a": 3.785, "b": 6.82, "gamma": 90.0}, "columns": ["element", "x", "y", "height_Å"], "atoms": [["Rh", 0.0, 0.0887, -0.094], ["Rh", 0.5, 0.5824, -0.075], ["Te", 0.5, 0.2584, -1.437], ["Te", 0.0, 0.4117, 1.214], ["I", 0.5, 0.9122, 1.532], ["Br", 0.0, 0.7587, -1.532]], "relaxed_in": "r²SCAN+rVV10"}, "bulk_crystal": {"cell": {"a": 14.212, "b": 3.803, "c": 6.88, "beta": 121.04}, "sites": [["Rh", "2a", 0, 0, 0], ["Rh", "2a", 0.5003, 0, 0.4924], ["Te", "2a", 0.1064, 0, 0.4357], ["Te", "2a", 0.3904, 0, 0.051], ["I", "2a", 0.6288, 0, 0.9579], ["Br", "2a", 0.8819, 0, 0.5456]], "relaxed_in": "r²SCAN+rVV10", "starting_structure": "a calculated one from the Open Quantum Materials Database"}}, "ground_state": {"method": "r²SCAN+rVV10", "program": "dft", "energy_above_hull_meV_per_atom": 9, "magnetic_order": "none"}, "notes_on_the_results": {"notes": ["By an estimate from runs of rigid layers, the crystal would gain 0.4 meV/Å² by sliding its layers to another stacking.", "The layer's gap comes out indirect, with its valence top at a point near k = (0.11, 0.47) and its conduction bottom at Y, but by under 0.1 eV, too little for the method to settle.", "In HSE06, by the DFT code, at the same positions and without spin–orbit coupling or a dipole correction, the layer's gap is 1.91 eV, direct or nearly so. The crystal's gap in HSE06 is 1.20 eV.", "In the DFT code's r²SCAN+rVV10, with no dipole correction, the layer's gap is 1.13 eV with spin–orbit coupling and 1.29 eV without.", "The remaining notes are on the crystal's structure and ground state.", "In our tests on compounds of Rh, Ir, Pd, Pt or Au with oxygen or a halogen, so narrow a gap in r²SCAN+rVV10 was typically 45 to 65% narrower than HSE06's, which may itself be too wide."]}, "run_times": {"this_property": ["r²SCAN+rVV10 single point, 11 runs (6 atoms): from 10 s (16 k-points, cell with vacuum) to 54 s (240 k-points) on 4 vCPUs (Intel Xeon), summing to 6.3 min.", "r²SCAN+rVV10 single point (6 atoms, 240 k-points): 11 s on 16 vCPUs (Intel Xeon).", "r²SCAN+rVV10 relaxation in a fixed cell, 4 runs (6 atoms, 40 k-points, cell with vacuum, 5 steps): 6 to 11 s each on 16 vCPUs, summing to 34 s.", "r²SCAN+rVV10 single point with band energies, 2 runs (6 atoms, 24 k-points, bands at 52 k-points, cell with vacuum): 7 to 11 s each on 16 vCPUs.", "r²SCAN+rVV10 single point with band energies, 4 runs (6 atoms, 24 k-points, cell with vacuum): from 28 s (bands at 39 k-points) to 38 s (bands at 42 k-points) on 4 vCPUs (Intel Xeon), summing to 2.2 min.", "HSE06 single point with band energies (6 atoms, 32 k-points, bands at 5 k-points, cell with vacuum): 17 s on 32 vCPUs (AMD EPYC).", "HSE06 single point with band energies (6 atoms, 108 k-points, bands at 6 k-points): 33 s on 16 vCPUs (Intel Xeon).", "r²SCAN+rVV10+SOC single point with band energies, 2 runs (6 atoms, 16 k-points, cell with vacuum): 14 s (bands at 16 k-points) and 15 s (with a search for the band edges over many further k-points) on 16 vCPUs.", "Together these used 76 vCPU-minutes."]}}